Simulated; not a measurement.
{"material": "amorphous Ni₅₉Al₂₂Nb₁₂W₇", "family": "amorphous metals", "design": {"base": "Ni", "second": "Nb", "second_percent": 12, "third": "Al", "third_percent": 22, "fourth": "W", "fourth_percent": 7}, "nominal_atomic_percent": {"Al": 22.0, "Nb": 12.0, "Ni": 59.0, "W": 7.0}, "method": "One cell of this glass, which learned potentials quenched from the melt and DFT then relaxed. One cell's values scatter about the glass's. So fast a quench leaves more disorder than a real glass has, and the composition may really crystallise or unmix. VASP then calculated the cells in r²SCAN at one k-point, without spin. A cell counts as relaxed if no force is over 0.15 eV/Å. For the moduli, our DFT code relaxed the atoms of this cell further, to a tolerance of 0.01 eV/Å, in r²SCAN at one k-point, at VASP's volume and with spin treated as in VASP. No atom moved by more than 0.03 Å. Our DFT code then relaxed the atoms again under each of six strains, at ±1%. A cell gives no moduli if an atom then moves by over 0.15 Å. One k-point is coarse for a metal, so a finer mesh could move the moduli either way. The moduli are Voigt's averages, an upper bound. Neighbours are counted within the mean of their solid-angle shells, and their means are over the atoms. The mean bond length is over all those pairs. The check against measurements used each kind of bond's median instead, and not this mean. The formation energy is from the elements' crystals and molecules, whose runs had their own cutoff and k-meshes, with no correction.", "check_against_measurements": {"summary": "Against measurements on amorphous metals, this method's mean error, and its root-mean-square error in a change, were: density 3% high and 9% (31 cases); Young's modulus 9% low and 17% (58 cases, and 2 with no value). Over amorphous materials of all sorts, they were 1% high and 2% for 50 bond lengths, and 1% high and 13% for 53 coordination numbers. No formation energy or thermal conductivity was compared. Magnetisations were compared almost only for alloys rich in Fe, Co and Ni. The spins start parallel, so a dilute alloy can keep a moment here and really be no ferromagnet, as Co₄₅Y₅₅ did, with 0.12 T. Moduli for which DFT relaxed the atoms under strain, as here, weren't compared with measurements. In those that were, a learned potential proposed how the atoms shift, which relaxes them less fully, and so gives stiffer values. So this record's method is probably further below measured moduli, on average, than that comparison shows.", "properties": {"density": {"bar": "missed, with an error in a change of 9%, against a bar of 5.5% and 80% for predicting no change", "least_change_taken_as_resolved": "10%"}, "Young's modulus": {"bar": "unchecked", "least_change_taken_as_resolved": "22%"}}}, "atoms_in_the_cell": {"Al": 22, "Nb": 12, "Ni": 59, "W": 7}, "density_g_per_cm3": 8.551, "youngs_modulus_gpa": 134.737, "mean_coordination": 12.18, "mean_bond_length_angstrom": 2.636, "formation_energy_ev_per_atom": -0.233, "bulk_modulus_gpa": 194.508, "shear_modulus_gpa": 48.657, "failures": [], "structure_from_the_learned_potential": {"cubic_cell_side_angstrom": 10.783, "positions_angstrom": {"Al": [[4.708, 10.0, 6.142], [2.698, 1.774, 1.128], [10.313, 8.062, 6.687], [0.198, 7.619, 9.512], [6.016, 5.563, 1.872], [10.609, 4.905, 3.334], [8.062, 0.124, 8.597], [1.363, 8.495, 4.404], [3.849, 4.881, 3.345], [9.244, 3.3, 10.765], [5.344, 1.944, 0.032], [7.684, 9.005, 0.746], [2.807, 4.102, 10.514], [0.679, 2.367, 2.945], [2.825, 4.488, 7.947], [3.529, 7.147, 8.286], [7.328, 6.259, 7.063], [10.076, 9.516, 2.141], [7.977, 4.479, 3.646], [0.265, 4.192, 6.557], [3.374, 10.729, 3.07], [5.114, 8.124, 10.743]], "Nb": [[1.273, 0.013, 9.91], [8.169, 7.178, 2.859], [6.406, 3.311, 6.816], [8.359, 8.095, 8.997], [5.226, 0.889, 8.251], [4.169, 7.881, 3.988], [6.901, 4.713, 9.748], [9.238, 0.705, 4.094], [3.117, 2.151, 6.492], [7.157, 8.673, 5.233], [1.462, 7.766, 1.364], [0.338, 5.274, 0.677]], "Ni": [[2.091, 6.281, 9.957], [2.04, 4.054, 2.043], [0.932, 1.91, 5.348], [7.197, 6.814, 0.193], [7.752, 9.8, 2.987], [4.917, 3.393, 8.886], [4.621, 5.691, 10.047], [4.773, 1.781, 2.403], [2.784, 8.605, 6.286], [7.035, 1.411, 2.937], [8.807, 6.59, 5.119], [0.54, 4.571, 9.034], [6.897, 0.625, 6.298], [5.088, 5.363, 7.428], [9.688, 6.025, 7.594], [5.691, 10.416, 4.061], [5.981, 8.039, 2.365], [1.97, 6.304, 3.334], [9.873, 3.165, 4.657], [9.135, 2.763, 2.342], [4.442, 9.271, 8.549], [6.644, 9.293, 7.605], [9.651, 9.866, 10.597], [10.245, 9.963, 8.368], [5.12, 1.7, 5.08], [9.101, 3.682, 8.385], [5.815, 3.569, 3.57], [7.0, 3.242, 1.228], [2.979, 2.267, 3.837], [3.729, 8.868, 1.669], [1.737, 10.173, 1.422], [10.553, 7.201, 3.021], [1.34, 6.417, 7.541], [6.282, 10.33, 9.993], [10.572, 0.942, 1.247], [8.825, 10.029, 6.464], [3.028, 1.935, 9.372], [6.026, 7.24, 8.779], [3.891, 10.688, 10.554], [7.603, 2.475, 4.9], [9.596, 7.483, 0.703], [1.571, 8.858, 8.158], [5.148, 7.649, 6.539], [4.298, 4.036, 5.523], [0.854, 2.714, 10.699], [9.729, 8.969, 4.481], [4.538, 3.857, 1.246], [9.779, 1.347, 9.599], [0.831, 10.767, 3.628], [2.727, 0.064, 5.224], [3.49, 6.288, 1.324], [7.286, 2.225, 9.443], [1.794, 4.176, 4.653], [8.494, 4.389, 6.132], [9.192, 5.722, 9.846], [0.449, 6.274, 5.272], [8.65, 5.204, 1.387], [2.791, 0.072, 7.776], [2.721, 8.601, 10.227]], "W": [[0.851, 2.09, 8.132], [0.577, 10.558, 6.303], [8.104, 0.874, 0.82], [5.986, 6.039, 4.706], [3.056, 6.16, 5.694], [9.303, 1.795, 6.824], [5.681, 10.452, 1.606]]}}, "structure_relaxed_by_dft": {"cubic_cell_side_angstrom": 10.784, "positions_angstrom": {"Al": [[4.689, 9.995, 6.144], [2.7, 1.761, 1.176], [10.349, 8.08, 6.724], [0.199, 7.508, 9.481], [6.078, 5.484, 1.873], [10.628, 4.964, 3.426], [8.071, 0.124, 8.63], [1.444, 8.615, 4.259], [3.889, 4.905, 3.348], [9.239, 3.26, 10.774], [5.322, 1.92, 0.066], [7.704, 8.961, 0.742], [2.801, 4.094, 10.528], [0.714, 2.426, 2.97], [2.832, 4.532, 7.941], [3.522, 7.152, 8.289], [7.328, 6.257, 7.033], [10.087, 9.507, 2.189], [7.999, 4.441, 3.68], [0.262, 4.268, 6.56], [3.36, 10.717, 3.101], [5.068, 8.09, 10.758]], "Nb": [[1.278, 0.078, 9.893], [8.19, 7.135, 2.881], [6.417, 3.317, 6.851], [8.356, 8.095, 8.971], [5.237, 0.901, 8.25], [4.226, 7.933, 4.053], [6.919, 4.673, 9.72], [9.253, 0.717, 4.106], [3.204, 2.183, 6.548], [7.147, 8.694, 5.223], [1.436, 7.737, 1.287], [0.29, 5.227, 0.716]], "Ni": [[2.161, 6.284, 9.987], [2.079, 4.082, 2.05], [0.99, 1.965, 5.391], [7.194, 6.783, 0.198], [7.757, 9.786, 3.004], [4.893, 3.397, 8.888], [4.647, 5.667, 10.056], [4.792, 1.718, 2.439], [2.718, 8.564, 6.262], [7.064, 1.433, 2.909], [8.898, 6.572, 5.159], [0.564, 4.602, 9.064], [6.927, 0.625, 6.355], [5.101, 5.385, 7.438], [9.673, 6.053, 7.634], [5.719, 10.485, 4.075], [5.974, 7.952, 2.309], [2.03, 6.359, 3.311], [9.905, 3.155, 4.681], [9.188, 2.783, 2.346], [4.439, 9.262, 8.564], [6.639, 9.313, 7.609], [9.715, 9.834, 10.64], [10.235, 9.935, 8.409], [5.157, 1.682, 5.135], [9.08, 3.67, 8.409], [5.836, 3.54, 3.566], [7.028, 3.197, 1.193], [3.031, 2.299, 3.878], [3.69, 8.819, 1.732], [1.717, 10.161, 1.424], [10.594, 7.242, 3.052], [1.341, 6.429, 7.547], [6.279, 10.296, 10.003], [10.597, 0.932, 1.288], [8.822, 10.003, 6.492], [3.078, 1.914, 9.447], [6.026, 7.25, 8.789], [3.925, 10.665, 10.63], [7.618, 2.422, 4.929], [9.608, 7.458, 0.701], [1.557, 8.888, 8.16], [5.153, 7.67, 6.571], [4.354, 4.053, 5.515], [0.856, 2.714, 10.742], [9.754, 8.954, 4.528], [4.542, 3.837, 1.278], [9.814, 1.353, 9.578], [0.834, 0.076, 3.627], [2.709, 0.087, 5.263], [3.577, 6.32, 1.332], [7.253, 2.185, 9.481], [1.82, 4.23, 4.675], [8.53, 4.357, 6.147], [9.161, 5.705, 9.855], [0.575, 6.425, 5.278], [8.613, 5.16, 1.386], [2.783, 0.096, 7.791], [2.701, 8.667, 10.215]], "W": [[0.936, 2.207, 8.152], [0.514, 10.613, 6.304], [8.108, 0.811, 0.808], [6.054, 6.092, 4.632], [3.135, 6.175, 5.684], [9.425, 1.736, 6.874], [5.695, 10.373, 1.633]]}}, "run_times": ["melt and quench on the learned potential PET-MAD-S 1.6, 6 runs (100 atoms): 4,103 to 4,353 s each on 4 vCPUs (Intel Xeon).", "tight r²SCAN relaxation in our DFT code, 6 runs (100 atoms): 33 to 76 s each on 16 vCPUs (AMD EPYC, Intel Xeon).", "r²SCAN relaxations in our DFT code at a strain of each sign, 29 runs (100 atoms): 49 to 146 s each on 16 vCPUs (AMD EPYC, Intel Xeon)."]}